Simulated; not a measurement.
{"formula": "Mg16IrAl12", "space_group": "R3m", "property": "orbital make-up of the electronic states", "method": {"name": "r²SCAN, with Löwdin's projections of the states", "program": "our DFT code", "known_error": "In our tests on 61 crystals, our DFT code and VASP agreed within 0.05 eV on a centre and 1 point on a share nine times in ten, but another choice of orbitals often changes a share by 10 to 60% of itself, and typically moves a centre by 0.1 eV, or by 0.3 for an early metal's d and 0.7 for a metal's p."}, "notes": ["Our DFT code projects the states on free atoms' orbitals, made orthogonal by Löwdin's method, and our own script averages over energy, so counts and shares are approximate.", "A shell's centre is the mean energy of the middle 80% of its filled states, over all its element's atoms, and its marks are the means around their 10% and 90% points. Its count includes its share of the bonds, so a formally empty shell has one too.", "Energies are from the Fermi level, and states are counted down to −12 eV, or −17 for Al 3p. A shell may have gaps between its marks, so its centre is a mean and needn't be a level. Weight in a distant band can pull a mark far out, and the centre too.", "Densities of states are of both spins, and are converged to about 5%, except beside narrow peaks and in dips. Those at the Fermi level are averaged over about 0.1 eV, so beside a steep edge they take in its tail.", "These states are calculated without spin–orbit coupling, which would split Ir 5d."], "caution": "Some of these results are doubtful; see the notes after them.", "values": {"filled_shells": {"Ir 5d": {"electrons_per_atom": 8.4, "centre_eV": -2.87, "lower_mark_eV": -4.7, "upper_mark_eV": -1.2}, "Al 3p": {"electrons_per_atom": 3.0, "centre_eV": -3.31, "lower_mark_eV": -6.7, "upper_mark_eV": -0.8}}, "states_at_the_fermi_level_per_eV_per_atom": 0.32, "mean_states_per_eV_per_atom_in_ranges_from_the_fermi_level": {"−1.5 to 0 eV": 0.35, "−0.3 to 0 eV": 0.31, "0 to 0.3 eV": 0.35, "0 to 1.5 eV": 0.4}, "shares_at_the_fermi_level_percent": {"Al 3p": 37, "Ir 5d": 4, "the rest": 58}, "states_at_the_fermi_level_per_eV_per_atom_of_its_element": {"Ir 5d": 0.42, "Al 3p": 0.29}}, "structure": {"cell": {"a": 14.43, "c": 9.261}, "sites": [["Mg", "3a", 0, 0, 0], ["Mg", "9b", 0.0832, 0.9168, 0.4919], ["Mg", "9b", 0.1193, 0.8807, 0.8974], ["Mg", "9b", 0.1967, 0.8033, 0.1336], ["Mg", "18c", 0.0425, 0.3567, 0.3785], ["Ir", "3a", 0, 0, 0.2778], ["Al", "9b", 0.2028, 0.7972, 0.6217], ["Al", "9b", 0.2696, 0.7304, 0.3978], ["Al", "18c", 0.153, 0.486, 0.8634]], "relaxed_in": "r²SCAN", "starting_structure": "a calculated one from the Alexandria database"}, "ground_state": {"method": "r²SCAN", "program": "our DFT code", "energy_above_hull_meV_per_atom": 53, "magnetic_order": "none"}, "notes_on_the_results": {"notes": ["Within 1.5 eV of the Fermi level the density of states, per eV and atom and averaged over about 0.1 eV, is highest (0.45) at +1.40 eV. Within 1.5 eV of the Fermi level it is lowest (0.28) at −0.35 eV.", "The rest of the states lies in shells that aren't named, such as most elements' outer s, or in no orbital, as between the atoms. At the Fermi level it is so large that the named shells are a poor description. Most metals' empty p shells aren't projected on, so their neighbours' counts and shares take in part of that weight."]}, "run_times": {"this_property": ["Our DFT code, r²SCAN single point with density of states (29 atoms, 5×5×5 k-mesh, 9×9×9 k-mesh for the density of states): 2.3 min on 16 vCPUs (Intel Xeon)."]}}